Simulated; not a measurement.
{"formula": "BaEr2CuO5", "space_group": "Pnma", "property": "the electronic and static permittivities, Born charges and optical vibrations at Γ", "method": {"name": "the dielectric response, starting from the crystal as relaxed in PBE0", "program": "Our DFT code and perhaps", "run_in": "PBE0", "as_run": ["Our DFT code calculated the response to a field by perturbation theory in PBE0, for the relaxed crystal, in its magnetic order and averaged over that order's domains."], "by_quantity": ["birefringence: PBE0, of the electrons alone, at long wavelengths; in size", "refractive index: PBE0, of the electrons alone, at long wavelengths"], "in_general": "Perturbation theory gives the electronic permittivity and, except in most magnets, the Born charges. Where it can't take the ground state's functional, another stands in. Harmonic vibrations give the ions' part. Against measurements, r²SCAN's electronic permittivity was typically 5% off (HSE06's 2%), at worst 31% high or 66% low, and the top frequency 3%. Across 120 crystals, r²SCAN's static permittivity was typically 4% off below 20, and 21% above. Our DFT code gives the electrons' response and force constants. A repeat uses VASP. Our own scripts take slopes where runs give only forces or Berry phases, impose symmetry and sum rules, find the modes, and apply Gonze and Lee's formulas.", "caveats": ["Our PAW files hold the 4f electrons of Er in the core, as those of a trivalent ion, so its 4f moments and levels are left out unless a method treats that shell by name."]}, "structure": {"cell": {"a": 12.051, "b": 5.61, "c": 7.091}, "sites": [["Ba", "4c", 0.0958, 0.25, 0.0693], ["Er", "4c", 0.2123, 0.25, 0.6155], ["Er", "4c", 0.4262, 0.25, 0.8967], ["Cu", "4c", 0.3398, 0.25, 0.2851], ["O", "4c", 0.3997, 0.25, 0.5835], ["O", "8d", 0.0683, -0.0057, 0.662], ["O", "8d", 0.2279, 0.0035, 0.3569]], "relaxed_in": "PBE0", "starting_structure": "a measured one from the Crystallography Open Database"}, "values": {"electronic_permittivity": 4.16, "static_permittivity": null, "refractive_index": 2.039, "birefringence": 0.052, "lowest_optical_vibration_at_Γ_in_cm⁻¹": null, "highest_vibration_at_Γ_without_the_longitudinal_shift_in_cm⁻¹": null, "highest_vibration_at_Γ_with_the_longitudinal_shift_in_cm⁻¹": null}, "notes_on_the_results": {"notes": ["Our DFT code calculated the response to a field by perturbation theory in PBE0, for the relaxed crystal, in its magnetic order and averaged over that order's domains.", "Electronic permittivity ε∞, with the ions held: 4.24 along a, 4.21 along b and 4.03 along c, with a mean of 4.16. Well below the gap and above the vibrations, the mean gives a refractive index of 2.039, and the birefringence is 0.052.", "Born charges in e, as means over directions, with their range over an element's sites: Ba +2.78, Er +3.64 to +3.93, Cu +1.76, O −2.59 to −2.36.", "The run for the vibrations at Γ was stopped at our time limit, so neither they nor the static permittivity are given."]}, "run_times": {"this_calculation": ["Our DFT code, PBE0 DFPT Γ-point phonons with their ground state, unfinished (72 atoms, 4 k-points, spin-polarised): 15 h on 32 vCPUs (Intel Xeon).", "Our DFT code, PBE0 single point (72 atoms, 6 k-points, spin-polarised): 6.6 h on 16 vCPUs (Intel Xeon).", "Our DFT code, PBE0 DFPT permittivity and Born charges with their ground state (72 atoms, 6 k-points, spin-polarised): 8.8 h on 32 vCPUs (AMD EPYC).", "Together these used 867 vCPU-hours."]}}